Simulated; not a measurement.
{"formula": "InAlAs2", "space_group": "R3m", "property": "Bader charges", "method": {"name": "r²SCAN+rVV10, with Bader's analysis of the density", "program": "our DFT code", "known_error": "In our tests on over 100 crystals, our DFT code's and VASP's mean charges of an element differed by 0.01 e in the median, and by about 0.3 e at most, in perchlorates, where our DFT code's match a calculation with all the electrons."}, "notes": ["Sites are numbered by element in the order of the structure's list, and are given only where an element's atoms differ by 0.05 e or more.", "A Bader charge is not an oxidation state: in a salt it's usually smaller, and in an alloy it also counts how the atoms share the space.", "Our own script averages the atoms' charges, and gives any maximum of the density on a bond between two like atoms of a non-metal or metalloid to those atoms."], "caution": "The crystal's structure or ground state is in some doubt; see the notes after the results.", "values": {"mean_charges_e": {"In": 0.83, "Al": 2.04, "As": -1.44}, "charges_of_unlike_sites_e": {"As1": -1.72, "As2": -1.16}, "mean_basin_volumes_Å3": {"In": 22.3, "Al": 8.0, "As": 35.4}}, "structure": {"cell": {"a": 4.149, "c": 20.368}, "sites": [["In", "3a", 0, 0, 0], ["Al", "3a", 0, 0, 0.4989], ["As", "3a", 0, 0, 0.1293], ["As", "3a", 0, 0, 0.6186]], "relaxed_in": "r²SCAN+rVV10", "starting_structure": "a guess, made by putting other elements into another crystal's structure, and relaxing or resizing it with learned potentials"}, "ground_state": {"method": "r²SCAN+rVV10", "program": "our DFT code", "energy_above_hull_meV_per_atom": 25, "magnetic_order": "none"}, "notes_on_the_results": {"notes": ["The remaining notes are on the crystal's structure and ground state.", "The crystal lies 25 meV per atom above another structure of this formula, one from Alexandria in space group I-42d.", "At its size, the gap in r²SCAN+rVV10 is typically 20 to 40% too narrow, by our tests, and can be under half the real one."]}, "run_times": {"this_property": ["Our DFT code, r²SCAN+rVV10 single point with Bader charges (4 atoms, 392 k-points): 8 s on 4 vCPUs (AMD EPYC)."]}}